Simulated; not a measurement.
{"formula": "Li3Rh2Al4", "space_group": "P-3m1", "property": "Bader charges", "method": {"name": "r²SCAN, with Bader's analysis of the density", "program": "our DFT code", "known_error": "In our tests on over 100 crystals, our DFT code's and VASP's mean charges of an element differed by 0.01 e in the median, and by about 0.3 e at most, in perchlorates, where our DFT code's match a calculation with all the electrons."}, "notes": ["Sites are numbered by element in the order of the structure's list, and are given only where an element's atoms differ by 0.05 e or more.", "A Bader charge is not an oxidation state: in a salt it's usually smaller, and in an alloy it also counts how the atoms share the space.", "Our own script averages the atoms' charges, and gives any maximum of the density on a bond between two like atoms of a non-metal or metalloid to those atoms.", "Electrons between the atoms, as in an electride, count as an atom's unless the density has a maximum there."], "structure": {"cell": {"a": 4.231, "c": 7.977}, "sites": [["Li", "1a", 0, 0, 0], ["Li", "2d", "1/3", "2/3", 0.4531], ["Rh", "2d", "1/3", "2/3", 0.7907], ["Al", "2c", 0, 0, 0.3188], ["Al", "2d", "1/3", "2/3", 0.1134]], "relaxed_in": "r²SCAN", "starting_structure": "a calculated one from the Alexandria database"}, "values": {"mean_charges_e": {"Li": 0.83, "Rh": -3.65, "Al": 1.2}, "charges_of_unlike_sites_e": {"Al1": 0.79, "Al2": 1.61}, "mean_basin_volumes_Å3": {"Li": 3.2, "Rh": 34.2, "Al": 11.4}}, "ground_state": {"method": "r²SCAN", "program": "our DFT code", "energy_above_hull_meV_per_atom": 16, "magnetic_order": "none"}, "run_times": {"this_property": ["Our DFT code, r²SCAN single point with Bader charges (9 atoms, 972 k-points): 9 s on 4 vCPUs (AMD EPYC)."]}}